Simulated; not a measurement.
{"formula": "Mg3Sb2", "space_group": "P-3m1", "property": "the band gap in LAK, TASK, mTASK or HLE17, semilocal stand-ins for a hybrid", "method": {"name": "a meta-GGA made for gaps, starting from the crystal as relaxed in r²SCAN+rVV10", "program": "VASP 6.6.1", "settings": {"functional": "TASK"}, "run_in": "TASK", "in_general": "Each meta-GGA is self-consistent on the ground state's structure and magnetic order, without spin–orbit coupling. In our tests against measured gaps, mean errors for s–p semiconductors and wide-gap insulators were: TASK +0.1 and −0.5 eV, mTASK +0.4 and +0.5, LAK −0.2 and −2.4, HLE17 −0.3 and −1.7, and r²SCAN −0.6 and −2.5. All were low for oxides with empty d shells, and TASK averaged −0.7 in oxides and fluorides. VASP gives the levels, and our own scripts find the band edges. Any check in GPAW calls Libxc through a wrapper of our own for LAK and HLE17, and makes some of its PAW files afresh."}, "structure": {"cell": {"a": 4.554, "c": 7.216}, "sites": [["Mg", "1a", 0, 0, 0], ["Mg", "2d", "1/3", "2/3", 0.3666], ["Sb", "2d", "1/3", "2/3", 0.7721]], "relaxed_in": "r²SCAN+rVV10", "starting_structure": "a measured one from the Crystallography Open Database"}, "values": {"band_gap_in_TASK_in_eV": 1.33, "excess_of_the_least_direct_gap_over_the_band_gap_in_TASK_in_eV": 1.38}, "notes_on_the_results": {"notes": ["Band gap in TASK, by VASP, on the structure that r²SCAN+rVV10 gave: 1.33 eV, indirect, from Γ to K. The least direct gap is 2.72 eV, at M.", "Band gap in r²SCAN+rVV10 itself, by our DFT code in the ground state: 0.56 eV, indirect, from Γ to K."]}, "run_times": {"this_calculation": ["VASP, TASK ground state and band-edge search (5 atoms, 196 k-points): 1.8 min on 16 vCPUs (AMD EPYC)."]}}